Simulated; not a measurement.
{"property": "energy of a planar fault", "host": "BAs", "host_structure": "zinc-blende", "fault": "coherent twin boundary on (1 1 1)", "condition": "2×10²⁰ free electrons per cm³", "series": ["The coherent twin boundary on (1 1 1) in zinc-blende BAs, by free carriers"], "definition": "The energy is the excess over the perfect crystal, for each unit of the fault's area. The twin is a rotated one, which keeps the crystal's polarity. The carriers have a uniform background of opposite charge in place of dopants, in the neutral crystal's lattice. The smearing weakens their binding, and a deep level can draw only on the carriers of this short cell.", "method": "r²SCAN, with plane waves and PAW, in a periodic cell of 52 atoms with no vacuum, and two boundaries in its 72 Å. The stacking defines the structure, so none was searched for. The atoms and the cell relaxed along the normal, keeping the threefold symmetry. The plane waves faded out smoothly about a cutoff of 390 eV, with Gaussian smearing of 0.1 eV, and energies are taken to zero width. It was relaxed on 15×15×1 k-points, and its energy is on 30×30×2. The DFT code's search for lower electronic states ran on each final structure, and included magnetic ones. HSE06, PBEsol and LDA repeated it as single points on r²SCAN's structures, at 300, 300 and 300 eV. The structures were scaled by 0.997 for PBEsol and 0.989 for LDA, which brings the pure host to that functional's own volume. HSE06 took the coarser mesh, and its energies add r²SCAN's change from that to the finer one. There is no spin–orbit coupling, and no vibration or temperature. Neighbours are listed out to 2.53 Å, or to 1.22 times the nearest one's distance if that is more.", "known_errors": "Against measured intrinsic, I2 and single Shockley faults in 20 semiconductors, the median error was 10% (6 mJ/m²) in r²SCAN, 11% in HSE06, 18% in PBEsol and 29% in LDA. r²SCAN missed by a factor of 1.7 to 4.6 in ZnO, where it was low, and in GaN, InN, BeO, ZnS and ZnSe, where it was high. Other stackings' energies weren't checked. Cells half as long again moved 14 faults' energies by 1.2 mJ/m² (0.5%) on average, and at most by 9 (2.5%). The effect of strain or of carriers hasn't been checked against measurements.", "fault_energy_mJ_per_m2": {"r2SCAN": 20.2, "HSE06": 18.7, "PBEsol": 4.0, "LDA": 3.6}, "agreement": "The methods agree on the sign. They span 16.6, or 143% of their mean size.", "at_the_fault_r2SCAN": {"energy_for_each_cell_of_the_plane_meV": 12.5, "area_of_that_cell_ang2": 9.91, "on_the_coarser_mesh_mJ_per_m2": 19.8, "expansion_along_the_normal_ang": 0.019, "layers_by_cubic_or_hexagonal_stacking": "cccccchcccccccccccchcccccc", "nearest_inequivalent_atoms": [{"element": "As", "height_ang": -4.5, "stacking": "cubic", "neighbours_ang": "4 B at 2.072", "bader_charge_e": -0.21}, {"element": "B", "height_ang": -3.81, "stacking": "cubic", "neighbours_ang": "4 As at 2.071", "bader_charge_e": 0.21}, {"element": "As", "height_ang": -1.74, "stacking": "cubic", "neighbours_ang": "4 B at 2.071", "bader_charge_e": -0.21}, {"element": "B", "height_ang": -1.05, "stacking": "hexagonal", "neighbours_ang": "3 As at 2.072, 1 As at 2.092", "bader_charge_e": 0.2}, {"element": "As", "height_ang": 1.05, "stacking": "hexagonal", "neighbours_ang": "3 B at 2.074, 1 B at 2.092", "bader_charge_e": -0.22}, {"element": "B", "height_ang": 1.74, "stacking": "cubic", "neighbours_ang": "1 As at 2.068, 3 As at 2.074", "bader_charge_e": 0.21}, {"element": "As", "height_ang": 3.81, "stacking": "cubic", "neighbours_ang": "4 B at 2.071", "bader_charge_e": -0.21}, {"element": "B", "height_ang": 4.5, "stacking": "cubic", "neighbours_ang": "4 As at 2.072", "bader_charge_e": 0.21}]}, "perfect_crystal_r2SCAN": {"space_group": "F-43m (216)", "unstrained_cell_to_which_the_indices_refer": {"a_ang": 4.785, "b_ang": 4.785, "c_ang": 4.785, "alpha": 90.0, "beta": 90.0, "gamma": 90.0}, "bulk_modulus_at_fixed_shape_and_sites_GPa": 141, "unstrained_gap_eV": 1.38, "atoms": [{"element": "As", "neighbours_ang": "4 B at 2.072", "bader_charge_e": -0.21}, {"element": "B", "neighbours_ang": "4 As at 2.072", "bader_charge_e": 0.21}]}, "structure_r2SCAN": {"space_group": "P6_3mc (186)", "cell_ang": [[3.383, 0.0, 0.0], [1.692, 2.93, 0.0], [0.0, 0.0, 71.86]], "atoms_ang": ["B 0.000 0.000 -0.019", "As 0.000 0.000 2.053", "B 3.383 1.953 2.743", "As 3.383 1.953 4.815", "B 1.692 0.977 5.506", "As 1.692 0.977 7.577", "B 0.000 0.000 8.268", "As 0.000 0.000 10.339", "B 3.383 1.953 11.030", "As 3.383 1.953 13.102", "B 1.692 0.977 13.792", "As 1.692 0.977 15.862", "B 0.000 0.000 16.554", "As 0.000 0.000 18.646", "B 1.692 0.977 19.342", "As 1.692 0.977 21.410", "B 3.383 1.953 22.100", "As 3.383 1.953 24.172", "B 0.000 0.000 24.862", "As 0.000 0.000 26.934", "B 1.692 0.977 27.624", "As 1.692 0.977 29.696", "B 3.383 1.953 30.386", "As 3.383 1.953 32.458", "B 0.000 0.000 33.149", "As 0.000 0.000 35.220", "B 1.692 0.977 35.911", "As 1.692 0.977 37.983", "B 3.383 1.953 38.673", "As 3.383 1.953 40.745", "B 0.000 0.000 41.435", "As 0.000 0.000 43.507", "B 1.692 0.977 44.198", "As 1.692 0.977 46.269", "B 3.383 1.953 46.960", "As 3.383 1.953 49.031", "B 0.000 0.000 49.721", "As 0.000 0.000 51.792", "B 1.692 0.977 52.483", "As 1.692 0.977 54.576", "B 0.000 0.000 55.272", "As 0.000 0.000 57.340", "B 3.383 1.953 58.030", "As 3.383 1.953 60.102", "B 1.692 0.977 60.792", "As 1.692 0.977 62.864", "B 0.000 0.000 63.554", "As 0.000 0.000 65.626", "B 3.383 1.953 66.316", "As 3.383 1.953 68.388", "B 1.692 0.977 69.078", "As 1.692 0.977 71.150"]}, "notes_on_the_results": {"doubts": ["In HSE06 the DFT code warned of excitonic_instability. That is a numerical caution on a cell with little or no gap, and not a finding."]}, "run_times": ["r²SCAN relaxation of the perfect crystal, in the DFT code (2 atoms): 7 s on 8 vCPUs (AMD EPYC).", "r²SCAN relaxation of a fault, with single points of it and of the perfect crystal, in the DFT code (52 atoms): 1,371 s on 16 vCPUs (Intel Xeon).", "HSE06 single points on r²SCAN's structures, in the DFT code (52 atoms): 824 s on 32 vCPUs (Intel Xeon).", "PBEsol search for the perfect crystal's volume, in the DFT code (2 atoms): 7 s on 8 vCPUs (AMD EPYC).", "PBEsol single points on r²SCAN's structures, in the DFT code (52 atoms): 199 s on 32 vCPUs (AMD EPYC).", "LDA search for the perfect crystal's volume, in the DFT code (2 atoms): 5 s on 8 vCPUs (Intel Xeon).", "LDA single points on r²SCAN's structures, in the DFT code (52 atoms): 241 s on 32 vCPUs (Intel Xeon)."]}